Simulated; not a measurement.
{"formula": "Y3Pt12Sb", "space_group": "P4/mmm", "property": "plasma frequency and Fermi velocity", "method": {"name": "r²SCAN", "program": "The DFT code and BoltzTraP2 26.3.1", "known_error": "In our tests on 28 metals, its plasma frequencies missed the measured ones by 13% in the median and were mostly too high, most of all in the magnets Fe and FeSn, at 1.7 and 2.6 times the measured."}, "notes": ["BoltzTraP2 interpolated the bands from 1309 irreducible k-points. The sums over the Fermi surface are at 300 K, without spin–orbit coupling. The plasma frequency is Drude's, unscreened. All electrons are taken to have one mean free path λ, which isn't calculated. Correlations that make electrons heavier are left out."], "structure": {"cell": {"a": 4.084, "c": 16.333}, "sites": [["Y", "1a", 0, 0, 0], ["Y", "2g", 0, 0, 0.2497], ["Pt", "1c", 0.5, 0.5, 0], ["Pt", "1d", 0.5, 0.5, 0.5], ["Pt", "2h", 0.5, 0.5, 0.254], ["Pt", "4i", 0, 0.5, 0.1259], ["Pt", "4i", 0, 0.5, 0.3789], ["Sb", "1b", 0, 0, 0.5]], "relaxed_in": "r²SCAN", "starting_structure": "a calculated one from the Alexandria database"}, "values": {"plasma_frequency_eV": 2.97, "rms_fermi_velocity_1e5_m_per_s": 3.34, "resistivity_times_mean_free_path_1e-16_ohm_m2": 21.4, "lowest_plasma_frequency_eV": 2.42, "highest_plasma_frequency_eV": 3.21, "resistivity_times_mean_free_path_along_best_axis_1e-16_ohm_m2": 19.1, "resistivity_times_mean_free_path_along_worst_axis_1e-16_ohm_m2": 27.9}, "ground_state": {"method": "r²SCAN", "program": "dft", "energy_above_hull_meV_per_atom": 35, "magnetic_order": "none"}, "notes_on_the_results": {"notes": ["The plasma frequency is 3.21 eV in the ab plane and 2.42 along c, with a root mean square of 2.97. On their own k-mesh, these sums have 0.51 states per eV and atom at the Fermi level.", "The resistivity times λ is 19.1 × 10⁻¹⁶ Ω m² in the ab plane and 27.9 along c, with a harmonic mean of 21.4."]}, "run_times": {"this_property": ["r²SCAN single point with band energies, 10 runs (16 atoms, 196 k-points): from 14 s (bands at 40 k-points) to 54 s (bands at 655 k-points) on 16 vCPUs (AMD EPYC), summing to 5.5 min.", "BoltzTraP2, band interpolation and Boltzmann transport, 5 runs (16 atoms, 11 bands): from 3 s (40 irreducible k-points) to 15 s (1,309 irreducible k-points) on 4 vCPUs (Intel Xeon), summing to 33 s.", "Together these used 91 vCPU-minutes."]}}